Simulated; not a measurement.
{"formula": "HfSnS4", "space_group": "P2/m", "property": "relaxed structure and formation energy", "method": {"name": "r²SCAN+rVV10", "program": "dft", "known_error": "On layered crystals in our tests, it missed measured formation enthalpies by 0.08 eV per atom and volumes by 1.9% on average. Its competing phases and elements may have used any of our builds. Put on one zero, their energies agreed within 0.13 meV per atom in nine of ten, but about one magnetic run in fifty ended in another state."}, "notes": ["A learned potential took the relaxation's first steps, and DFT finished it. No distortion of lower symmetry was looked for, except any that an order of spins or orbitals brings, so the crystal may be unstable against one.", "The values with spin–orbit coupling rest on a further run, with no atom moved. All the others leave it out.", "The hull is built from a list of measured and predicted phases of these elements, in the same method. Most of those were relaxed by a learned potential and then loosely by DFT, which in a few left the potential's cell as it was.", "In our tests the cohesive energies of 22 transition metals missed by 0.4 eV per atom on average, and a compound carries its elements' errors in proportion.", "A label such as S1 counts that element's sites, in the structure's order.", "The formation energy is relative to hcp Hf, grey Sn and orthorhombic S₈.", "Our list of phases has no other structure of this formula, so none was compared."], "caution": "Some of these results are doubtful; see the notes after them.", "structure": {"cell": {"a": 6.377, "b": 3.636, "c": 5.933, "beta": 91.24}, "sites": [["Hf", "1a", 0, 0, 0], ["Sn", "1e", 0.5, 0.5, 0], ["S", "2m", 0.3311, 0, 0.7555], ["S", "2n", 0.1645, 0.5, 0.2454]], "relaxed_in": "r²SCAN+rVV10", "before_relaxation": {"source": "a calculated one from the Alexandria database", "space_group": "P2/m", "cell": {"a": 6.437, "b": 3.658, "c": 6.672, "beta": 91.23}, "sites": [["Hf", "1a", 0, 0, 0], ["Sn", "1e", 0.5, 0.5, 0], ["S", "2m", 0.3299, 0, 0.7807], ["S", "2n", 0.1628, 0.5, 0.2191]]}}, "values": {"formation_energy_eV_per_atom": -1.104, "energy_above_hull_meV_per_atom": 60, "cohesive_energy_eV_per_atom": 4.85, "band_gap_eV": 0.31, "gap_is_direct": false, "least_direct_gap_eV": 1.1, "density_g_per_cm3": 5.14, "volume_Å3_per_atom": 22.92, "magnetic_order": "none", "formation_energy_with_spin_orbit_eV_per_atom": -1.1, "band_gap_with_spin_orbit_eV": 0.31, "least_direct_gap_with_spin_orbit_eV": 1.09, "dimensions_of_bonding": 2, "is_polar": false, "nearest_neighbours_Å": {"Hf–S": 2.54, "Sn–S": 2.55}, "neighbours": {"Hf": "6 S (4 at 2.54 and 2 at 2.59 Å) [HfS₆ octahedron]", "Sn": "6 S (4 at 2.55 and 2 at 2.61 Å) [SnS₆ octahedron]", "S1": "2 Sn at 2.55 Å and 1 Hf at 2.59 Å", "S2": "2 Hf at 2.54 Å and 1 Sn at 2.61 Å"}, "shortest_distances_of_other_pairs_Å": {"Hf–Hf": 3.64, "Sn–Sn": 3.64, "Hf–Sn": 3.67}, "lowest_mixture_of_other_formulas": [{"formula": "HfS2", "space_group": "P-3m1", "share_of_atoms": 0.5, "formation_energy_eV_per_atom": -1.806, "structure_is_from": "the Materials Project"}, {"formula": "SnS2", "space_group": "P-3m1", "share_of_atoms": 0.5, "formation_energy_eV_per_atom": -0.521, "structure_is_from": "the Materials Project"}], "energy_above_that_mixture_meV_per_atom": 60}, "notes_on_the_results": {"notes": ["With a gap as narrow as this crystal's, r²SCAN+rVV10 can put the wrong valley lowest, as it does in Ge.", "Through its 6 S, Hf shares edges with 2 Hf and 4 Sn. Through its 6 S, Sn shares edges with 4 Hf and 2 Sn.", "The strongest bonds, judged by their lengths, form layers, and the shortest contact between those is S–S at 3.67 Å.", "No moments survive from a start with parallel spins.", "The band gap is indirect, from a point near k = (0, 0.06, 0) to the zone-boundary point k = (0.5, 0.5, 0). The least direct gap lies at Γ. Here k is in the reciprocal axes of the conventional cell.", "In r²SCAN+rVV10, a gap as narrow as this crystal's is often half the real one, or less."]}, "run_times": {"relaxation_and_ground_state": ["The learned potential PET-MAD, first guess at the structure, which DFT may not use (6 atoms): 14 s on 4 vCPUs (AMD EPYC).", "r²SCAN+rVV10 single point, 5 runs (6 atoms): from 4 s (90 k-points, light settings) to 13 s (384 k-points) on 4 vCPUs (AMD EPYC), summing to 51 s.", "r²SCAN+rVV10 relaxation, 3 runs (6 atoms): from 8 s (280 k-points, 2 steps) to 10 s (144 k-points, 4 steps) on 16 vCPUs (AMD EPYC), summing to 28 s.", "r²SCAN+rVV10 single point with band energies (6 atoms, 168 k-points, bands at 271 k-points): 7 s on 16 vCPUs (AMD EPYC).", "r²SCAN+rVV10 single point with band energies (6 atoms, 168 k-points, bands at 43 k-points): 9 s on 4 vCPUs (AMD EPYC).", "r²SCAN+rVV10+SOC single point with band energies (6 atoms, 90 k-points, bands at 13 k-points): 8 s on 16 vCPUs (AMD EPYC).", "Together these used 16 vCPU-minutes."]}}